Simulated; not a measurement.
{"material": "amorphous Al₈₅Sc₁₅ oxynitride with 50% N", "nominal_atomic_percent": {"Al": 38.64, "N": 27.27, "O": 27.27, "Sc": 6.82}, "how_its_cells_were_made": "The learned potential PET-MAD-S 1.6 cooled 6 melts of about 99 atoms (starting temperature 3500 to 3900 K) at 76 to 87 K/ps, with its pressure corrected to DFT's, to 45% of their starting temperature, and then to 300 K in a few ps. VASP, in r²SCAN+rVV10 without spin, then relaxed each glass's atoms and volume at 0 K. Springs kept the hot anions from pairing. So fast a quench leaves more disorder than a real glass has, and the composition may really crystallise or unmix.", "cell": "Number 2 of 6. One cell's values scatter about the glass's.", "atoms_in_the_cell": {"Al": 38, "N": 27, "O": 27, "Sc": 7}, "structure": {"method": "A learned potential's quench, last relaxed in r²SCAN+rVV10 by our DFT code.", "cubic_cell_side_angstrom": 10.488, "positions_angstrom": {"Al": [[9.41, 8.11, 2.69], [9.24, 2.12, 0.5], [4.77, 0.9, 9.78], [3.12, 5.97, 8.78], [1.74, 3.48, 7.14], [6.11, 1.9, 1.56], [3.87, 3.66, 9.38], [1.17, 2.54, 4.19], [8.2, 7.86, 8.89], [10.36, 10.14, 9.09], [5.43, 4.96, 1.06], [2.58, 10.31, 4.45], [2.1, 7.85, 2.56], [4.93, 4.02, 6.8], [1.2, 8.78, 7.2], [5.69, 0.39, 3.97], [3.49, 2.59, 1.56], [3.68, 2.83, 4.56], [4.11, 9.85, 1.77], [5.95, 5.82, 9.25], [7.73, 0.38, 9.45], [9.86, 2.93, 8.47], [4.54, 5.96, 4.02], [2.76, 8.78, 9.82], [9.46, 4.06, 5.44], [4.08, 8.29, 6.62], [1.77, 4.89, 3.11], [6.87, 3.07, 9.52], [1.96, 1.4, 9.63], [7.05, 9.61, 6.72], [7.58, 2.03, 6.81], [1.54, 7.33, 4.98], [10.01, 3.96, 2.44], [1.15, 4.24, 0.01], [0.18, 5.84, 7.85], [6.47, 8.52, 4.13], [7.55, 5.85, 3.27], [5.29, 8.64, 9.11]], "N": [[7.89, 5.14, 4.98], [0.28, 4.17, 4.13], [5.52, 9.33, 2.8], [2.56, 9.62, 2.73], [10.43, 4.2, 7.07], [9.94, 2.08, 2.23], [9.87, 3.69, 10.19], [2.73, 6.44, 3.75], [5.19, 2.5, 9.04], [0.78, 5.15, 1.57], [6.89, 4.7, 10.35], [4.75, 4.33, 4.92], [3.31, 4.35, 7.69], [2.54, 2.94, 0.01], [1.38, 5.64, 9.23], [6.72, 1.72, 3.25], [4.46, 1.04, 1.16], [7.43, 1.76, 0.27], [4.33, 5.36, 10.08], [6.6, 7.46, 9.7], [2.61, 3.14, 3.07], [2.51, 8.86, 5.75], [7.79, 7.62, 3.31], [5.73, 6.07, 2.52], [8.59, 2.39, 5.31], [3.65, 7.73, 8.38], [6.99, 10.03, 4.99]], "O": [[1.09, 0.79, 4.2], [2.05, 7.87, 0.81], [1.14, 2.24, 8.29], [8.79, 9.36, 9.55], [4.36, 8.74, 0.32], [8.04, 3.08, 8.15], [8.42, 4.72, 2.24], [0.9, 0.29, 0.05], [6.07, 10.19, 9.61], [9.5, 9.86, 2.61], [9.36, 6.52, 8.92], [5.31, 7.33, 5.21], [1.1, 8.6, 9.05], [5.98, 5.35, 7.53], [9.45, 1.24, 9.32], [7.87, 8.05, 7.13], [3.19, 0.11, 9.28], [5.99, 2.63, 6.31], [9.3, 7.3, 1.09], [5.43, 9.17, 7.29], [0.51, 7.74, 3.54], [5.09, 3.41, 1.72], [4.06, 0.98, 4.51], [0.74, 7.07, 6.59], [2.26, 2.71, 5.65], [0.13, 10.1, 7.34], [7.57, 0.5, 7.64]], "Sc": [[8.57, 0.95, 3.81], [0.51, 7.02, 0.02], [7.0, 6.43, 6.22], [8.72, 5.34, 0.27], [0.67, 0.32, 2.15], [6.73, 3.36, 4.54], [6.28, 7.9, 1.46]]}}, "density": {"method": "The volume that VASP's r²SCAN+rVV10 gave after the learned potential's quench.", "known_error": "It was 4% from the measured density (root mean square) in 45 oxide glasses and dense films.", "g_per_cm3": 3.09}, "thermal_conductivity": {"method": "Calculated by the harmonic theory of Allen and Feldman, in r²SCAN+rVV10 without spin, by our plane-wave PAW DFT code. That relaxed the cell's atoms again at its volume, to 0.003 eV/Å, and found its force constants by perturbation theory, at 500 eV and Γ. They were interpolated to 4×4×4 wavevectors, with the long-ranged forces of the Born charges. A mode's diffusivity sums its couplings to the others by the heat flux, and we gave that sum's delta function a Gaussian's standard deviation of 1.6 meV, which is four spacings of the lower half of the modes. The modes have Bose–Einstein statistics, and the structure is frozen at every temperature. Anharmonicity, the long free paths of sound waves, any electrons' heat and a film's interfaces are left out.", "known_error": "It usually reads low, and it failed its check on films. For about 55 bulk oxide glasses at room temperature, it gave a median 0.8 of the measured value, and 0.65 to 1.1 for eight in ten. About a quarter of those were measured as diffusivities, which we multiplied by our own heat capacities. For 19 oxide and nitride films the median was 0.8 too, but that range was 0.5 to 1.6, and it predicted the changes between one laboratory's films no better than assuming none. In–Zn and In–Ga–Zn oxides read 0.45 to 0.75, and no oxide of Hf or Zr could be checked. Other temperatures are nearly unchecked, and the cold values can be much lower still, as Si₃N₄'s was at 100 K.", "cautions": ["Some of these results are doubtful; see the notes after them."], "at_300_k_w_per_m_k": 1.31, "along_x_y_and_z_at_300_k_w_per_m_k": [1.33, 1.3, 1.29], "by_temperature_w_per_m_k": {"100 K": 0.499, "150 K": 0.792, "200 K": 1.02, "250 K": 1.19, "300 K": 1.31, "400 K": 1.46, "500 K": 1.55, "600 K": 1.61}, "notes_on_the_results": {"cautions": ["In this cell, halving or doubling the Gaussian changes the value at 100 K by 15%."]}}, "dielectric_response": {"method": "Perturbation theory in r²SCAN+rVV10 by our DFT code, on a shifted 2×2×2 mesh, with the ions' part from the harmonic modes at Γ. One soft mode can dominate that part in a cell.", "known_error": "These weren't themselves checked against measurements. In 356 oxide cells both constants were a median 2% above those of a method in VASP, whose static constant erred by about 25% against measured oxides. That one was 1.6 to 1.8 times too high for five of nine films with much La or Zr, and only 0.4 to 0.6 of the four highest measured constants, those of Nb₂O₅, SrTa₂O₆, LaLuO₃ and a bismuth borate.", "electronic_dielectric_constant": 3.79, "static_dielectric_constant": 9.84, "mean_born_charges_e": {"Al": 2.62, "N": -2.44, "O": -2.1, "Sc": 3.29}}, "run_times": ["r²SCAN+rVV10 relaxation, perturbation theory with a field and Allen–Feldman sums in our DFT code (99 atoms): 348 s on 16 vCPUs (AMD EPYC)."]}